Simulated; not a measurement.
{"formula": "Fe3Al", "space_group": "Fm-3m", "property": "lattice thermal conductivity", "of": {"temperature_K": 300}, "method": {"name": "harmonic phonons by finite displacements in r²SCAN", "program": "Our DFT code for the forces and phonopy 4.13 for the interpolation, with our own scripts for the force constants and sums", "known_error": "In our tests of r²SCAN, 11 of 136 crystals with a measured structure had an imaginary mode, and in 7 crystals whose lowest mode was at 20i to 73i cm⁻¹, VASP's lay within 9 cm⁻¹ of it."}, "notes": ["The electrons are smeared by 0.15 eV, which weakens any anomaly that comes from the Fermi surface.", "The k-points can move a metal's low modes far: in our tests a denser mesh raised one by half in one metal, and made a large imaginary one real in another.", "Wavevectors q are in the reciprocal axes of the conventional cell.", "The remaining notes are on the crystal's structure and ground state.", "A real form can lie above another if it is made at high pressure or temperature. DFT can also misrank two forms, as r²SCAN puts rutile above anatase, and hcp Co above bcc.", "r²SCAN puts the magnetic metals Cr, Fe and Co too low in energy beside many of their compounds, so one that has been made can seem unstable, most of all where that element is among its competing phases.", "r²SCAN can give a metal moments that are too large, or that the real one lacks, and can choose the wrong order."], "caution": "Some of these results are doubtful; see the notes after them.", "values": {"conductivity_W_per_m_K": null}, "structure": {"cell": {"a": 5.785}, "sites": [["Fe", "4a", 0, 0, 0], ["Fe", "8c", 0.25, 0.25, 0.25], ["Al", "4b", 0.5, 0.5, 0.5]], "relaxed_in": "r²SCAN", "starting_structure": "a calculated one from the Materials Project"}, "ground_state": {"method": "r²SCAN", "program": "our DFT code", "energy_above_hull_meV_per_atom": 46, "magnetic_order": "ferromagnetic"}, "notes_on_the_results": {"notes": ["No conductivity was calculated, since the Boltzmann equation needs every phonon to be real.", "The imaginary modes weren't calculated again with more k-points, although too few can make one where the bands are steep.", "There are imaginary modes at 1 of the 6 wavevectors that were calculated. The lowest calculated mode is 51i cm⁻¹ at q = (1/2, 1/2, 0). It has 82% of its kinetic energy on Fe and 18% on Al, and moves the atoms mostly across the wavevector. Al moves furthest. So in r²SCAN the crystal would distort at 0 K, but that functional can invent such a mode in a magnetic metal. In our test it gave a stable ferromagnet (hcp Co) a mode of about 250i cm⁻¹ in two codes, where PBEsol has a real one at 266 cm⁻¹.", "The remaining notes are on the crystal's structure and ground state.", "The crystal lies 46 meV per atom above another structure of this formula, one from our own calculations in space group R-3m."]}, "run_times": {"this_property": ["Our DFT code, r²SCAN single point (4 atoms, 3,456 k-points, spin-polarised): 11 s on 4 vCPUs (AMD EPYC).", "Our DFT code, r²SCAN single point, 11 runs (spin-polarised): from 30 s (4 atoms, 3,456 k-points) to 2.8 min (16 atoms, 864 k-points) on 16 vCPUs (AMD EPYC), summing to 20 min.", "phonopy, phonon spectrum and thermal properties from given force constants (4 atoms): 2 s on 4 vCPUs (AMD EPYC).", "phonopy, phonon density of states from given force constants (4 atoms): 2 s on 4 vCPUs (AMD EPYC).", "Together these used 5.2 vCPU-hours."]}}